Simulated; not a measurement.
{"formula": "NaSc(SeO3)2", "space_group": "Pnma", "property": "relaxed structure and ground state", "method": {"name": "AM05", "program": "VASP 6.6.1", "in_general": "The crystal is relaxed with density functional theory in VASP, a plane-wave PAW code, using AM05, a GGA functional, with spin. DFT starts from a learned potential's guess (PET-MAD or PET-OMat) where that lies near the starting structure, and from the starting structure too where the guess goes far. A few collinear magnetic orders are tried wherever a moment survives, and the relaxation keeps the starting symmetry unless such an order lowers it. All this is at 0 K, for perfectly ordered crystals, without zero-point energy, spin–orbit coupling, a Hubbard U or long-range dispersion forces. VASP gives the energies, forces and stresses, and our own optimiser moves the atoms and the cell, with the stress corrected for the finite cutoff."}, "values": {"volume_Å3_per_atom": 14.67, "density_g_per_cm3": 3.64, "band_gap_eV": 3.88, "least_direct_gap_eV": 3.91, "magnetic_order": "none"}, "structure": {"cell": {"a": 12.889, "b": 5.522, "c": 8.247}, "sites": [["Na", "4c", 0.106, 0.25, 0.015], ["Sc", "4c", 0.3979, 0.25, 0.1997], ["Se", "4c", 0.2083, 0.25, 0.4974], ["Se", "4c", 0.4311, 0.25, 0.7837], ["O", "4c", 0.3352, 0.25, 0.4357], ["O", "4c", 0.4731, 0.25, 0.9794], ["O", "8d", 0.0007, 0.5123, 0.2013], ["O", "8d", 0.2123, 0.0068, 0.6262]], "relaxed_in": "AM05", "starting_structure": "a measured one from the Crystallography Open Database", "before_relaxation": {"space_group": "Pnma", "cell": {"a": 12.807, "b": 5.465, "c": 8.141}, "sites": [["Na", "4c", 0.1139, 0.25, 0.0119], ["Sc", "4c", 0.4001, 0.25, 0.1999], ["Se", "4c", 0.2076, 0.25, 0.4948], ["Se", "4c", 0.4312, 0.25, 0.7818], ["O", "4c", 0.3338, 0.25, 0.4359], ["O", "4c", 0.4751, 0.25, 0.9762], ["O", "8d", 0.0029, 0.5123, 0.1993], ["O", "8d", 0.2102, 0.0089, 0.6233]]}}, "measured": ["Measured at 298 K: a = 12.807 Å, b = 5.465 Å and c = 8.141 Å (Song and Ok, Inorganic Chemistry, 2015; COD 4342919). The relaxed volume is 3.0% larger. In the measured cell, the relaxed fractional coordinates put every atom within 0.11 Å of its measured place."], "notes_on_the_results": {"notes": ["Relaxed NaSc(SeO₃)₂: space group Pnma, 40 atoms in the primitive cell, 14.67 Å³ per atom, 3.64 g/cm³", "Neighbours: Na has 8 O at 2.51 to 2.94 Å [1 more O at 3.51 Å]. Sc has 6 O at 2.06 to 2.13 Å [ScO₆ octahedron, angles 83 to 94°]. Se1 and Se2 have 3 O at 1.70 to 1.72 Å [SeO₃ trigonal pyramid]. O1 has 1 Se at 1.71 Å, 1 Sc at 2.11 Å (Se–O–Sc 130°) and 2 Na at 2.94 Å. O2 has 1 Se at 1.70 Å and 1 Sc at 2.06 Å (Se–O–Sc 133°). O3 has 1 Se at 1.72 Å, 1 Sc at 2.13 Å (Se–O–Sc 133°) and 2 Na at 2.51 and 2.61 Å. O4 has 1 Se at 1.71 Å, 1 Sc at 2.10 Å (Se–O–Sc 134°) and 1 Na at 2.89 Å. The shortest Na–Sc distance is 3.57 Å and Na–Na 3.89 Å.", "Elemental O couldn't be calculated in AM05, so there is no formation energy.", "Magnetism: no moments survive from a start with parallel spins.", "Band gap (AM05): 3.88 eV, indirect, from Γ to a point near k = (0, 0.06, 0.44). The least direct gap is 3.91 eV, at Γ. Here k is in the reciprocal axes of the conventional cell."]}, "run_times": {"this_calculation": ["The learned potential PET-MAD, first guess at the structure, which DFT may not use (40 atoms): 17 s on 4 vCPUs (AMD EPYC).", "VASP, AM05 single point, 2 runs (40 atoms): 3.8 min (12 k-points, spin-polarised, light settings) and 4.4 min (36 k-points) on 32 vCPUs (AMD EPYC).", "The learned potential PET-OMat, finite-difference Hessian to precondition DFT's relaxation (40 atoms): 12 s on 4 vCPUs (Intel Xeon).", "VASP, AM05 relaxation (40 atoms, 12 k-points, 4 steps): 8.0 min on 32 vCPUs (AMD EPYC).", "VASP, AM05 single point with band energies (40 atoms, 16 k-points, bands at 91 k-points): 18 min on 32 vCPUs (AMD EPYC).", "Together these used 18 vCPU-hours."]}}